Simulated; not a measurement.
{"formula": "SrYAgSe2S", "space_group": "Cmcm", "property": "electronic permittivity and Born charges", "method": {"name": "HSE06 perturbation theory, with the ions held, on the structure from r²SCAN", "program": "dft", "known_error": "In our tests of HSE06 on 19 crystals without moments, the electronic permittivity was typically 2% from the measured one, and at worst 35% too low."}, "notes": ["The indices and the reflectance, at normal incidence, hold well below the gap and above the vibrations, and the polarisability is by Clausius and Mossotti's relation. A single permittivity is a mean over directions, and the single index and the reflectance follow from the mean electronic permittivity. The principal indices are listed lowest first, and the birefringence is their spread.", "Tensors have x along a and y in the plane of a and b, and a Born tensor is that of the atom at its site's listed position, with a row for each direction of the field.", "The structure's stability wasn't tested in HSE06.", "The remaining notes are on the crystal's structure and ground state.", "r²SCAN puts Cu's and Ag's filled d levels too high, so such a compound's gap is typically 0.6 to 1.1 eV too narrow, and can close."], "caution": "Some of these results are doubtful; see the notes after them.", "values": {"electronic_permittivity": 6.15, "refractive_index": 2.48, "principal_refractive_indices": [2.425, 2.487, 2.527], "birefringence": 0.101, "reflectance_below_the_gap": 0.181, "electronic_polarisability_Å3_per_formula_unit": 22.3, "electronic_permittivity_tensor": [[6.38, 0, 0], [0, 5.88, 0], [0, 0, 6.19]], "born_charges_e": [{"site": "Ag", "mean": 0.59, "tensor": [[0.6, 0, 0], [0, 0.61, 0], [0, 0, 0.54]]}, {"site": "Sr", "mean": 2.86, "tensor": [[2.56, 0, 0], [0, 3.28, 0], [0, 0, 2.74]]}, {"site": "Y", "mean": 3.67, "tensor": [[4.37, 0, 0], [0, 2.63, -0.23], [0, -0.08, 4.01]]}, {"site": "Se", "mean": -2.33, "tensor": [[-2.62, 0, 0], [0, -2.21, 0.19], [0, 0.29, -2.16]]}, {"site": "S", "mean": -2.46, "tensor": [[-2.29, 0, 0], [0, -2.09, 0], [0, 0, -2.99]]}]}, "structure": {"cell": {"a": 4.161, "b": 13.646, "c": 10.41}, "sites": [["Ag", "4c", 0, 0.4753, 0.25], ["Sr", "4c", 0, 0.7426, 0.25], ["Y", "4a", 0, 0, 0], ["Se", "8f", 0, 0.3572, 0.0538], ["S", "4c", 0, 0.0826, 0.25]], "relaxed_in": "r²SCAN", "starting_structure": "a calculated one from the Open Quantum Materials Database"}, "ground_state": {"method": "r²SCAN", "program": "dft", "energy_above_hull_meV_per_atom": 19, "magnetic_order": "none"}, "notes_on_the_results": {"notes": ["Those differ slightly, which adds to the error of any difference between the runs, and can by itself fail a check.", "The field's k-mesh was a little too coarse. So HSE06's response is corrected by two thirds of the change that r²SCAN shows from that mesh to a converged one, since HSE06's electronic permittivity changed by about that share in our tests. Uncorrected, the mean electronic permittivity is 6.04."]}, "run_times": {"this_property": ["HSE06 single point (12 atoms, 20 k-points): 15 s on 16 vCPUs (AMD EPYC).", "HSE06 DFPT permittivity and Born charges with their ground state (12 atoms, 20 k-points): 15 min on 16 vCPUs (AMD EPYC).", "r²SCAN DFPT permittivity and Born charges with their ground state (12 atoms, 20 k-points): 3.2 min on 4 vCPUs (AMD EPYC).", "r²SCAN DFPT permittivity and Born charges with their ground state (12 atoms, 81 k-points, further k-points of its own for the field's response): 47 s on 16 vCPUs (AMD EPYC).", "Together these used 4.5 vCPU-hours."]}}